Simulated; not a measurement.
{"formula": "Ni2SiO4", "space_group": "Fd-3m", "property": "core-level binding energy in X-ray photoemission", "of": {"line": "O 1s"}, "method": {"name": "HSE06 without the valence electrons' spin–orbit coupling, with a core electron taken out of one atom in a supercell of 112 atoms, and the valence electrons relaxed (ΔSCF)", "program": "dft", "known_error": "In our tests without moments, this calculation in HSE06 missed 25 measured lines of B to Ti by 0.45 eV on average, mostly on the low side."}, "notes": ["The spins were started in the crystal's antiferromagnetic order, but without its U.", "Counted from the valence band's top, an energy tells as much of that top as of the atom's charge, and a spectrum that is counted from the Fermi level would lie higher.", "The energies are the calculation's own, with no measured line to set their scale. In the supercell, the DFT code's search for a lower state of the electrons was off. Satellites, vibrations and surfaces are left out.", "The remaining notes are on the crystal's structure and ground state.", "The measured crystal that matches it was made under high pressure, and may be only metastable at normal pressure.", "In our tests on oxides of divalent Mn or Ni, the gap in r²SCAN with a U was mostly too narrow, by up to 1.8 eV.", "r²SCAN+U can choose the wrong magnetic order, or give one to a crystal that really has none."], "values": {"binding_energy_from_the_valence_band_top_eV": 527.94, "counted_from": "the valence band's top"}, "structure": {"origin_choice": 2, "cell": {"a": 8.057}, "sites": [["Ni", "16c", 0, 0, 0], ["Si", "8b", 0.375, 0.375, 0.375], ["O", "32e", 0.2563, 0.2563, 0.2563]], "relaxed_in": "r²SCAN+U (U = 2.4 eV on Ni)", "starting_structure": "a measured one from the Crystallography Open Database"}, "ground_state": {"method": "r²SCAN+U", "program": "dft", "energy_above_hull_meV_per_atom": 0, "magnetic_order": "antiferromagnetic"}, "notes_on_the_results": {"notes": ["The same calculation in plain r²SCAN gives 529.77 eV. Part of that difference is the core's own, and alike in all of the element's crystals.", "The hole leaves the supercell charged. The DFT code adds 0.49 eV for its periodic images, with the electrons' permittivity of 4.2 that it gives in PBEsol+U."]}, "run_times": {"this_property": ["HSE06 single point (28 atoms, 16 k-points, spin-polarised): 2.3 min on 16 vCPUs (AMD EPYC).", "PBEsol+U DFPT permittivity and Born charges with their ground state (28 atoms, 36 k-points, 144-point k-mesh for the field's response in a reduced basis, spin-polarised): 2.4 min on 16 vCPUs (AMD EPYC).", "pydefect, image-charge correction: 2 s on 4 vCPUs (Intel Xeon).", "HSE06 ΔSCF core-level binding energy from a ground state and a core-hole run (112 atoms, 4 k-points, spin-polarised): 25 min on 32 vCPUs (AMD EPYC).", "r²SCAN+U single point (28 atoms, 16 k-points, spin-polarised): 23 s on 4 vCPUs (AMD EPYC).", "r²SCAN single point (28 atoms, 16 k-points, spin-polarised): 19 s on 4 vCPUs (AMD EPYC).", "r²SCAN ΔSCF core-level binding energy from a ground state and a core-hole run (112 atoms, 4 k-points, spin-polarised): 2.4 min on 16 vCPUs (AMD EPYC).", "Together these used 15 vCPU-hours."]}}